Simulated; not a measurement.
{"material": "a (101) superlattice of rutile TiO₂ and ZrO₂, with 1 and 1 planes of cations in turn, stress-free", "wanted": "its permittivity, soft modes and gap, as a capacitor's dielectric", "series": ["a (101) superlattice of rutile TiO₂ and another oxide, with 1 and 1 planes of cations in turn, stress-free: that oxide changes", "a (hkl) superlattice of rutile TiO₂ and ZrO₂, with 1 and 1 planes of cations in turn, stress-free: the layers' plane changes", "a (101) superlattice of rutile TiO₂ and ZrO₂, stress-free: the number of planes of each changes"], "method": "Plane-wave PAW DFT in VASP 6.6.1 (a patched build, r10 and r13), at 0 K and without spin, in a neutral periodic cell, Ti₄Zr₄O₁₆. It has a cutoff of 600 eV, mostly the GW potentials, a correction for Pulay stress, and 12 k-points, moved a quarter of a step off Γ. The learned potential PET-MAD searched for distortions from 34 shaken starts, and PBEsol relaxed its lowest 2 minima and went on from the lowest. Each functional relaxed the atoms and the lattice itself, and went on downhill wherever a vibration at Γ was unstable, alone or with a strain, whose stiffness was taken from the learned potential. So only distortions with this cell's period were tried. Force constants are by central differences: along all 69 directions in PBEsol, and along the soft and polar ones (15 in r²SCAN+rVV10 and 17 in the LDA) in the others, with PBEsol's between the rest. Optical permittivities and Born charges are by perturbation theory, which VASP doesn't have for meta-GGAs. So each permittivity that is labelled r²SCAN+rVV10 has that functional's structure and forces, but PBEsol's optical part and Born charges on that structure. For fields of 1 MV/cm, the atoms are relaxed at fixed strain under the field's forces on their zero-field Born charges, with the symmetry that the field leaves. Gaps are on a finer mesh through Γ. A hybrid's is for the r²SCAN+rVV10 structure, as PBEsol's gap there plus the hybrid's change from it on a coarse mesh. The dielectric-dependent hybrid is PBE0 with its share of exact exchange set to 1 over PBEsol's mean optical permittivity there. In the LDA the force constants and the relaxations in a field have a real-space grid twice as fine as the structure's, since the force on Zr is sensitive to it.", "definitions": "Permittivities are relative and at fixed strain, for one domain with classical ions at 0 K, and have no part from moving walls, hopping defects or carriers. a, b and c are the conventional axes of the ideal rutile structure, as this cell deforms them. Where it shears them, values along a, b and c are along the three perpendicular directions that lie nearest to them. A mean is a third of the trace. A numerical range is for every force constant being 0.1 eV/Å² stiffer or softer, and a permittivity is given as over a value where a direction that carries a dipole is too flat to resolve. The permittivity between two fields is the change in electric displacement over the change in field, each applied to the relaxed cell. An axis's soft mode is the lowest transverse vibration that gives at least a tenth of the ions' permittivity along it, or else the one that gives most. Where several give about a tenth, a slight change in the forces can change which that is. A negative frequency is an imaginary one. A polar distortion is one that allows a polarisation which the ions on their ideal sites wouldn't, and may be only a dopant's off-centring. Shifts are from the nearest ideal sites, less the anions' mean shift. Their polarisation has no part from the electrons, and includes that of the atoms that move around a dopant or vacancy, which isn't ferroelectricity. Space groups hold within 0.012 Å, and coordinations are Hoppe's effective ones. A cell's framework is the bonds of the cations on Ti's sites, up to 1.3 times each one's mean length. The cell counts as its phase while it keeps most of the ideal framework's bonds, gains few others, and keeps roughly its shape, so it may be tilted, distorted, or rebuilt around a dopant.", "known_errors": ["Against measurements, where the first method is judged by marks that were set beforehand. In these checks alone, a cell with any polar distortion counts as having a 1/ε of 0, since none of the measured crystals is ferroelectric.", "1/ε of rutile, anatase, SnO₂ and GeO₂ at room temperature, in r²SCAN+rVV10, PBEsol and the LDA: 7 values are off by a mean 27%, 31% and 21%, or with signs −23%, −31% and −19% (mark 20%). That misses.", "1/ε of rutile, titanates and BaZrO₃ under 50 K, in r²SCAN+rVV10, PBEsol and the LDA: 6 values are off by a mean 32%, 49% and 31%, or with signs −27%, −49% and −2.7% (mark 20%). That misses.", "1/ε between undoped oxides or their axes, in r²SCAN+rVV10, PBEsol and the LDA: 20 changes are off by 23%, 24% and 26% of their mean size (mark 50%); the sign is right in 20, 20 and 20 of 20 (mark 80%). That passes. Scored again afterwards, with each polar cell's own permittivity: 20 changes are off by 24%, 26% and 26% of their mean size; the sign is right in 20, 19 and 20 of 20.", "SrTiO₃'s permittivity between ±1 MV/cm at room temperature, from a fit that is probably extrapolated, and which of two directions in rutile a field lowers more, in r²SCAN+rVV10, PBEsol and the LDA: 1 value is off by 39%, 54% and 17%, or with signs 39%, 54% and 17% (mark 30%); the sign is right in 1, 1 and 1 of 1 (mark 100%). That misses.", "Undoped oxides' soft modes at room temperature, in r²SCAN+rVV10, PBEsol and the LDA: 11 values are off by a mean 17%, 27% and 15%, or with signs −14%, −27% and −9% (mark 15%). That misses.", "Undoped oxides' lattice constants at room temperature, in r²SCAN+rVV10, PBEsol and the LDA: 12 values are off by a mean 0.2%, 0.3% and 1.2%, or with signs −0.2%, −0.3% and −1.2% (mark 0.5%). That passes.", "Undoped oxides' optical permittivity, which for the first method is PBEsol's on its structure, in r²SCAN+rVV10, PBEsol and the LDA: 7 values are off by a mean 15%, 16% and 15%, or with signs 15%, 16% and 15% (mark 10%). That misses.", "Undoped oxides' gaps, mostly optical ones, in HSE06, the dielectric-dependent hybrid, r²SCAN+rVV10, PBEsol and the LDA: 18 values are off by a mean 8%, 6%, 29%, 42% and 40%, or with signs −2.6%, 3.0%, −29%, −42% and −40% (mark 10%); 11 changes are off by 38%, 20%, 38%, 48% and 43% of their mean size (mark 50%); the sign is right in 10, 11, 10, 9 and 10 of 11 (mark 80%). That passes.", "No superlattice has a check against measurements.", "Undoped rutile TiO₂ is much too soft here. Its permittivity in r²SCAN+rVV10 is about 270 along a and 440 along c, against a measured 90 and 167 at room temperature, and 115 and 251 at 4 K (Samara and Peercy). So it probably turns polar too readily with strain or dopants. In PBEsol even the stress-free crystal distorts, by its vibration at (½, ½, ¼), which the real one doesn't.", "A ferroelectric cell's permittivity is that of one frozen domain. So a dopant or strain that makes it more polar can lower it here, and yet raise it at room temperature, by bringing the Curie point nearer. No such permittivity has a check against measurements.", "A finer k-mesh moved a soft mode's force constant by up to 0.1 eV/Å² in rutile, anatase and SrTiO₃, which is about 3% of a permittivity of 100, and 30% of one of 1,000. Equivalent axes can differ by as much. Four cases were repeated whole on finer meshes, which moved their gaps by under 1%.", "In the first 63 repeats in Quantum ESPRESSO, with other potentials, PBEsol's 1/ε differed by a median 3%. Soft crystals differed more: KTaO₃'s permittivity was about 330 here and 2,500 there, and BaO's 109 and 75.", "The learned potential slightly favours polar forms. Of the first 135 cells that were searched again from another seed, two ended lower, by 1 and 4 meV per formula unit. "], "doubts": ["Some of these results are doubtful; see the notes after them."], "static_permittivity_normal_to_the_layers": {"r²SCAN+rVV10": 61.7, "PBEsol": 66.7, "LDA": 63.6}, "static_permittivity_along_a_b_c": {"r²SCAN+rVV10": [46.0, 52.6, 55.8], "PBEsol": [46.6, 48.5, 58.7], "LDA": [54.3, 62.9, 58.7]}, "mean_static_permittivity": {"r²SCAN+rVV10": 51.5, "PBEsol": 51.3, "LDA": 58.6}, "principal_static_permittivities": {"r²SCAN+rVV10": [40.1, 52.6, 61.7], "PBEsol": [38.6, 48.5, 66.7], "LDA": [49.4, 62.9, 63.6]}, "optical_permittivity_along_a_b_c": {"PBEsol on the r²SCAN+rVV10 structure": [5.72, 5.89, 6.64], "PBEsol": [5.65, 5.83, 6.59], "LDA": [5.81, 5.97, 6.7]}, "normal to the layers": {"static_permittivity's_numerical_range": {"r²SCAN+rVV10": [60.4, 63.0], "PBEsol": [65.2, 68.3], "LDA": [62.0, 65.2]}, "permittivity_between_fields_of_±1_MV_per_cm": {"r²SCAN+rVV10": 61.4, "PBEsol": 66.0, "LDA": 62.9}, "polarisation_gained_in_each_field_uC_per_cm2": {"r²SCAN+rVV10": [5.37, 5.32], "PBEsol": [5.86, 5.65], "LDA": [5.56, 5.41]}, "energy_stored_in_each_field_J_per_cm3": {"r²SCAN+rVV10": [2.67, 2.63], "PBEsol": [2.89, 2.8], "LDA": [2.77, 2.69]}}, "soft_mode_along_a_b_c_per_cm": {"r²SCAN+rVV10": [99, 153, 239], "PBEsol": [92, 194, 201], "LDA": [89, 139, 89]}, "its_share_of_the_ions'_permittivity": {"r²SCAN+rVV10": [0.16, 0.14, 0.49], "PBEsol": [0.19, 0.42, 0.12], "LDA": [0.16, 0.34, 0.12]}, "the_cell's_lowest_and_highest_optical_vibration_per_cm": {"PBEsol": [85, 787]}, "gap_eV": {"r²SCAN+rVV10": 2.87, "PBEsol": 2.52, "LDA": 2.41, "HSE06": 4.08, "dielectric-dependent hybrid": 4.0}, "dielectric-dependent_hybrid's_share_of_exact_exchange": 0.164, "space_group": {"r²SCAN+rVV10": "Pc, with a polar distortion", "PBEsol": "Pc, with a polar distortion", "LDA": "Pc, with a polar distortion"}, "a_b_c_A": {"r²SCAN+rVV10": [4.702, 4.746, 3.117], "PBEsol": [4.713, 4.748, 3.103], "LDA": [4.658, 4.711, 3.084]}, "angles_deg": {"r²SCAN+rVV10": [90.0, 90.4, 90.0], "PBEsol": [90.0, 90.4, 90.0], "LDA": [90.0, 90.3, 90.0]}, "volume_per_formula_unit_A3": {"r²SCAN+rVV10": 34.77, "PBEsol": 34.72, "LDA": 33.83}, "mean_polar_shift_of_Ti_along_a_b_c_A": {"r²SCAN+rVV10": [-0.131, 0.0, 0.073], "PBEsol": [-0.141, 0.0, 0.077], "LDA": [-0.112, 0.0, 0.061]}, "polarisation_of_the_ions'_shifts_by_formal_charges_uC_per_cm2": {"r²SCAN+rVV10": 15.3, "PBEsol": 16.4, "LDA": 13.5}, "what_explains_them_in_r²SCAN+rVV10": {"by_element": {"Ti": {"mean_bond_A": 1.948, "shortest_bond_A": 1.873, "coordination": 5.5, "largest_shift_A": 0.15, "mean_PBEsol_born_charge_along_a_b_c_e": [5.59, 5.85, 6.46]}, "Zr": {"mean_bond_A": 2.09, "shortest_bond_A": 2.075, "coordination": 6.0, "largest_shift_A": 0.02, "mean_PBEsol_born_charge_along_a_b_c_e": [5.54, 5.74, 7.05]}, "O": {"largest_shift_A": 0.12, "mean_PBEsol_born_charge_along_a_b_c_e": [-2.78, -2.9, -3.38]}}, "framework's_bonds": {"ideal": 48, "lost": 0, "new": 0}, "valence_edge": {"over_the_mean_potential_at_the_oxygen_cores_eV": 122.47, "elements'_shares": {"O": 0.99}}, "conduction_edge": {"over_the_mean_potential_at_the_oxygen_cores_eV": 125.34, "elements'_shares": {"Ti": 0.83, "Zr": 0.1, "O": 0.07}}}, "changes": {"from": "rutile TiO₂, stress-free", "1000 over the mean static permittivity": {"r²SCAN+rVV10": 16.3, "PBEsol": 17.4, "LDA": 13.0, "methods_agree_on_the_sign": "yes"}, "the gap, in eV": {"r²SCAN+rVV10": 0.66, "PBEsol": 0.65, "LDA": 0.57, "HSE06": 0.68, "dielectric-dependent hybrid": 1.0, "methods_agree_on_the_sign": "yes"}}, "r²SCAN+rVV10_structure": {"cell_A": [[0.0, 4.746, 0.0], [-0.022, 0.0, 6.233], [9.403, 0.0, -0.034]], "fractional_positions": {"Ti": "0.9951 0.0092 0.9886; 0.5049 0.7592 0.2386; 0.5049 0.2592 0.7386; 0.9951 0.5092 0.4886", "Zr": "0.4995 0.2502 0.2515; 0.0005 0.5002 0.0015; 0.0005 0.0002 0.5015; 0.4995 0.7502 0.7515", "O": "0.2981 0.9821 0.1561; 0.6787 0.9848 0.3518; 0.8213 0.2348 0.1018; 0.1807 0.2632 0.4022; 0.3193 0.5132 0.1522; 0.7074 0.5105 0.3498; 0.7926 0.7605 0.0998; 0.2019 0.7321 0.4061; 0.3193 0.0132 0.6522; 0.7074 0.0105 0.8498; 0.7926 0.2605 0.5998; 0.2019 0.2321 0.9061; 0.2981 0.4821 0.6561; 0.6787 0.4848 0.8518; 0.8213 0.7348 0.6018; 0.1807 0.7632 0.9022"}}, "notes_on_the_results": {"doubts": ["In r²SCAN+rVV10, PBEsol and the LDA the cell is polar, so its permittivity may be a frozen ferroelectric's, and far from that at room temperature."]}, "run_times": ["a search with the learned potential PET-MAD (24 atoms): 81 s on 16 vCPUs (AMD EPYC).", "PBEsol relaxation in VASP, 3 runs (24 atoms): 104 to 288 s each on 16 vCPUs (AMD EPYC, Intel Xeon).", "PBEsol forces on displaced atoms in VASP, 3 runs (24 atoms): 946 to 1,131 s each on 16 vCPUs (AMD EPYC).", "r²SCAN+rVV10 relaxation in VASP (24 atoms): 1,033 s on 16 vCPUs (AMD EPYC).", "PBEsol permittivity and Born charges by perturbation theory in VASP, 2 runs (24 atoms): 805 to 806 s each on 16 vCPUs (AMD EPYC, Intel Xeon).", "r²SCAN+rVV10 forces on displaced atoms in VASP, 4 runs (24 atoms): 700 to 1,206 s each on 16 vCPUs (AMD EPYC).", "LDA relaxation in VASP (24 atoms): 228 s on 16 vCPUs (AMD EPYC).", "LDA forces on displaced atoms in VASP, 5 runs (24 atoms): 103 to 1,252 s each on 16 vCPUs (AMD EPYC, Intel Xeon).", "r²SCAN+rVV10 relaxation under constant forces in VASP, 2 runs (24 atoms): 935 to 1,162 s each on 16 vCPUs (AMD EPYC, Intel Xeon).", "r²SCAN+rVV10 levels on a fine mesh in VASP (24 atoms): 795 s on 16 vCPUs (AMD EPYC).", "PBEsol relaxation under constant forces in VASP, 2 runs (24 atoms): 174 to 476 s each on 16 vCPUs (AMD EPYC, Intel Xeon).", "PBEsol levels on a fine mesh in VASP, 2 runs (24 atoms): 331 to 334 s each on 16 vCPUs (AMD EPYC).", "LDA permittivity and Born charges by perturbation theory in VASP (24 atoms): 655 s on 16 vCPUs (Intel Xeon).", "LDA relaxation under constant forces in VASP, 2 runs (24 atoms): 299 to 373 s each on 16 vCPUs (AMD EPYC).", "LDA levels on a fine mesh in VASP (24 atoms): 384 s on 16 vCPUs (AMD EPYC).", "HSE06 single point in VASP (24 atoms): 514 s on 32 vCPUs (AMD EPYC).", "dielectric-dependent hybrid single point in VASP (24 atoms): 475 s on 32 vCPUs (Intel Xeon)."]}